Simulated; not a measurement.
{"formula": "Zr3Fe7Co2", "space_group": "R-3m", "property": "orbital make-up of the electronic states", "method": {"name": "r²SCAN, with Löwdin's projections of the states", "program": "our DFT code", "known_error": "In our tests on 61 crystals, our DFT code and VASP agreed within 0.05 eV on a centre and 1 point on a share nine times in ten, but another choice of orbitals often changes a share by 10 to 60% of itself, and typically moves a centre by 0.1 eV, or by 0.3 for an early metal's d and 0.7 for a metal's p."}, "notes": ["Our DFT code projects the states on free atoms' orbitals, made orthogonal by Löwdin's method, and our own script averages over energy, so counts and shares are approximate.", "A shell's centre is the mean energy of the middle 80% of its filled states, over all its element's atoms, and its marks are the means around their 10% and 90% points. Its count includes its share of the bonds, so a formally empty shell has one too.", "Energies are from the Fermi level, and states are counted down to −12 eV, or −17 for Zr 4d. A shell may have gaps between its marks, so its centre is a mean and needn't be a level. Weight in a distant band can pull a mark far out, and the centre too.", "Densities of states are of both spins, and are converged to about 5%, except beside narrow peaks and in dips. Those at the Fermi level are averaged over about 0.1 eV, so beside a steep edge they take in its tail.", "The rest of the states lies in shells that aren't named, such as most elements' outer s, or in no orbital, as between the atoms. Most metals' empty p shells aren't projected on, so their neighbours' counts and shares take in part of that weight.", "The remaining notes are on the crystal's structure and ground state.", "r²SCAN puts the magnetic metals Cr, Fe and Co too low in energy beside many of their compounds, so one that has been made can seem unstable, most of all where that element is among its competing phases.", "r²SCAN can give a metal moments that are too large, or that the real one lacks, and can choose the wrong order."], "structure": {"cell": {"a": 4.941, "c": 24.063}, "sites": [["Zr", "3a", 0, 0, 0], ["Zr", "6c", 0, 0, 0.1419], ["Fe", "3b", 0, 0, 0.5], ["Fe", "18h", 0.1658, 0.8342, 0.2506], ["Co", "6c", 0, 0, 0.3329]], "relaxed_in": "r²SCAN", "starting_structure": "a calculated one from the Alexandria database"}, "values": {"filled_shells": {"Zr 4d": {"electrons_per_atom": 3.2, "centre_eV": -2.45, "lower_mark_eV": -4.6, "upper_mark_eV": -0.7}, "Fe 3d": {"electrons_per_atom": 6.7, "centre_eV": -2.68, "lower_mark_eV": -4.4, "upper_mark_eV": -1.0}, "Co 3d": {"electrons_per_atom": 7.8, "centre_eV": -2.67, "lower_mark_eV": -4.4, "upper_mark_eV": -1.1}}, "states_at_the_fermi_level_per_eV_per_atom": 0.76, "mean_states_per_eV_per_atom_in_ranges_from_the_fermi_level": {"−1.5 to 0 eV": 0.98, "−0.3 to 0 eV": 0.54, "0 to 0.3 eV": 0.87, "0 to 1.5 eV": 1.01}, "shares_at_the_fermi_level_percent": {"Fe 3d": 41, "Co 3d": 24, "Zr 4d": 20, "the rest": 15}, "states_at_the_fermi_level_per_eV_per_atom_of_its_element": {"Zr 4d": 0.6, "Fe 3d": 0.54, "Co 3d": 1.11}}, "ground_state": {"method": "r²SCAN", "program": "our DFT code", "energy_above_hull_meV_per_atom": 63, "magnetic_order": "ferrimagnetic"}, "notes_on_the_results": {"notes": ["Within 1.5 eV of the Fermi level the density of states, per eV and atom and averaged over about 0.1 eV, is highest (1.91) at the lower end of that range. Within 1.5 eV of the Fermi level it is lowest (0.43) at −0.25 eV."]}, "run_times": {"this_property": ["Our DFT code, r²SCAN single point with density of states (12 atoms, 9×9×9 k-mesh, 16×16×16 k-mesh for the density of states, spin-polarised): 94 s on 16 vCPUs (AMD EPYC)."]}}